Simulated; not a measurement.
{"fragment": "cyclo[CH2CH2CHCHCH]", "formula": "C5H7", "face": "C54-TiSi₂(131)", "about": "Part of a network of reactions for the thermal atomic layer deposition of TiSi2 on itself. The slab was cut from the crystal at rev-vdW-DF2's lattice (a = 4.805, b = 8.267, c = 8.541 Å), and is 7.5 Å thick, with its lowest 50% of atoms held and Si and Ti outermost. In rev-vdW-DF2 its surface energy is 10% above that of the lowest face that was tried, (111), at chemical potentials midway between those of the film's equilibria with its two neighbouring solids. In rev-vdW-DF2's tests of this slab with Cl, CO and an adatom, a finer k-mesh than the energies' moved an energy of adsorption by up to 0.01 eV (0.8%), a wider cell (where the site was the same) by 0.008 eV (0.5%), and more held layers by 0.01 eV (0.7%), where the percentages are of those energies' mean size. By rev-vdW-DF2's static energies this ending would take up more Si even at the film's Si-poor limit, so a lone fragment here binds to a face that would probably be partly covered. The film is taken to be this form of the crystal, though it may grow in another, or be amorphous.", "method": "Plane-wave PAW DFT. rev-vdW-DF2 made the structures and vibrations, from starts that learned potentials proposed, and r²SCAN+rVV10, optB88-vdW and RPBE are single points on those structures. optB88-vdW is close kin to rev-vdW-DF2, so their agreement shows little, and RPBE has no dispersion, so it binds large fragments too weakly. A star marks what is adsorbed. Each fragment is alone in its cell on a clean face, where a film that grows is crowded and rough. Energies are electronic, with no zero-point energy unless they say so. The slab is Ti24Si48, with its lowest 36 atoms held, in a cell of 1.11 nm² by 25 Å, with a dipole correction. Its k-mesh is 2×2 shifted for structures and 3×3 shifted for energies, which are extrapolated from a Gaussian smearing of 0.2 eV. Each energy had a search for lower electronic states. rev-vdW-DF2's also tested for a magnet, and the other methods have spin only where it found one. Free molecules and solids were relaxed in rev-vdW-DF2 too, in cells and meshes of their own, and each method has one cutoff for them and the slab. Atoms count as bonded within 1.22 times the sum of their covalent radii plus 0.1 Å, and hollows of different stacking aren't told apart. Wavenumbers are with the slab held still, so by the reduced mass the stretch of a bond to one of its atoms is too low, by up to about half where that atom is much the lighter.", "search": "The learned potential PET-MAD relaxed 112 starts, which were made by docking it at random sites. It then tried 96 changes to the lowest. Another learned potential relaxed 144 more starts. DFT relaxed 5 of the proposed structures.", "known_errors": ["Against 9 binding energies of H, O and small molecules on Ru, Rh and Ir, derived from measurements, the mean absolute error was 0.33 eV (29% of the mean size) in rev-vdW-DF2, 0.49 (43%) in r²SCAN+rVV10, 0.33 (29%) in optB88-vdW and 0.29 (25%) in RPBE. In rev-vdW-DF2, all of them were too strong. RPBE's error is mostly that of NH₃ and two alkanes, which it binds too weakly or not at all. In rev-vdW-DF2, 7 differences between them of over 0.2 eV (0.61 on average) were 25% off, and 100% had the right sign. So rev-vdW-DF2 missed our pass mark (0.2 eV and 25%, with differences under 50% off and 85% right in sign). Trends between faces are barely tested. No measured case had a halogen, a precursor or a large ligand, or was on Mo or a compound.", "A random 75 early fragments were searched again, about three times as hard and from another seed. In rev-vdW-DF2 that found a state over 0.1 eV lower (3% of a mean formation energy) in 6 of them, by at most 0.8 eV. The larger ones among them had had about 50 to 65 starts on PET-MAD, where later ones have 112."], "formation_energy_eV": {"reaction": "5 CH4(g) → cyclo[CH2CH2CHCHCH]* + 6.5 H2(g)", "rev-vdW-DF2": 4.05, "r²SCAN+rVV10": 4.64, "optB88-vdW": 4.04, "RPBE": 5.78, "range": "1.74 eV, 38% of their mean size (0.60 eV without RPBE)", "signs": "agree"}, "in_rev-vdW-DF2": {"bonded": "C to 1 Ti (×3); C to 1 Si; H to 1 Ti", "bonds_to_the_slab_Å": {"C1–Ti(s)": [2.66], "C3–Si(s)": [1.98], "C8–Ti(s)": [2.61], "H9–Ti(s)": [2.11], "C11–Ti(s)": [2.38]}, "own_bonds_Å": {"C1–C3": 1.5, "C3–C5": 1.55, "C5–C8": 1.54, "C8–H9": 1.15, "C1–C11": 1.37, "C8–C11": 1.5}, "bader_charge_e": -0.69, "bader_charges_e": {"C1": -0.1, "C3": -0.54, "C5": 0.04, "C8": -0.03, "C11": -0.19}, "work_function_eV": {"clean": 4.38, "with_it": 3.78}, "d_band_centre_of_the_bonded_atoms_when_clean_eV": 0.95, "largest_move_of_a_slab_atom_Å": 0.16, "poses_and_their_eV_above_it_on_the_structures_mesh": [["C to 1 Ti (×3); C to 1 Si; H to 1 Ti", 0.0], ["C to 1 Ti (×2); C to 1 Si", 0.04], ["C to 1 Ti (×2); C to 1 Si", 0.05], ["C to 1 Ti; C to 1 Si", 0.07], ["C to 1 Si and 1 Ti; C to 1 Ti; H to 1 Ti; C to 1 Si", 0.15]], "structure_Å": "C1 0.00 0.00 2.08; H2 -0.53 -0.95 2.03; C3 -0.69 1.33 2.00; H4 -1.68 1.32 2.49; C5 0.33 2.28 2.67; H6 0.10 2.35 3.74; H7 0.32 3.30 2.25; C8 1.69 1.58 2.49; H9 2.22 1.98 1.55; H10 2.44 1.79 3.27; C11 1.33 0.12 2.38; H12 2.01 -0.70 2.57; Ti(s) 1.63 0.61 0.07; Si(s) -1.00 1.80 0.09"}, "run_times": ["a search for a fragment's poses with the learned potential PET-MAD (84 atoms): 1,227 s on 16 vCPUs (Intel Xeon).", "relaxations with a learned potential, and not DFT (84 atoms): 17 s on one shared H100.", "rev-vdW-DF2 relaxation of a slab, 6 runs (72 to 84 atoms): 31 to 293 s each on 16 vCPUs (AMD EPYC, Intel Xeon).", "rev-vdW-DF2 single point on a slab, with a search for lower electronic states, 4 runs (72 to 84 atoms): 14 to 500 s each on 16 vCPUs (AMD EPYC, Intel Xeon).", "r²SCAN+rVV10 single point on a slab, with a search for lower electronic states, 2 runs (72 to 84 atoms): 104 to 134 s each on 16 vCPUs (AMD EPYC).", "optB88-vdW single point on a slab, with a search for lower electronic states, 2 runs (72 to 84 atoms): 31 to 83 s each on 16 vCPUs (AMD EPYC).", "RPBE single point on a slab, with a search for lower electronic states, 2 runs (72 to 84 atoms): 39 to 40 s each on 16 vCPUs (AMD EPYC, Intel Xeon).", "rev-vdW-DF2 force constants of an adsorbate by finite differences in the DFT code, 2 runs (84 atoms): 409 to 782 s each on 16 vCPUs (AMD EPYC, Intel Xeon)."]}